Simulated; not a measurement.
{"formula": "Y4FeSn", "space_group": "P-1", "property": "relaxed structure and formation energy", "method": {"name": "r²SCAN", "program": "dft", "known_error": "On magnetic metals in our tests, it missed measured formation enthalpies by 0.08 eV per atom and volumes by 2% on average. Its competing phases and elements may have used any of our builds. Put on one zero, their energies agreed within 0.13 meV per atom in nine of ten, but about one magnetic run in fifty ended in another state."}, "notes": ["A learned potential took the relaxation's first steps, and DFT finished it. No distortion of lower symmetry was looked for, except any that an order of spins or orbitals brings, so the crystal may be unstable against one.", "The values with spin–orbit coupling rest on a further run, with no atom moved and the spins started along c. All the others leave it out.", "The hull is built from a list of measured and predicted phases of these elements, in the same method. Most of those were relaxed by a learned potential and then loosely by DFT, which in a few left the potential's cell as it was.", "In our tests the cohesive energies of 22 transition metals missed by 0.4 eV per atom on average, and a compound carries its elements' errors in proportion.", "The states at the Fermi level are averaged over about 0.1 eV.", "A label such as Y1 counts that element's sites, in the structure's order.", "The formation energy is relative to hcp Y (ferromagnetic in r²SCAN, unlike the real metal; the moments lower that metal by about 40 meV per Y atom), ferromagnetic bcc Fe and grey Sn.", "Our list of phases has no other structure of this formula, so none was compared.", "r²SCAN puts the magnetic metals Cr, Fe and Co too low in energy beside many of their compounds, so one that has been made can seem unstable, most of all where that element is among its competing phases. In our tests, the formation energies of CoSb, Co₂P, Zr₂Co, HfCo₂, FeGe, FeSi and Cr₃Si lay about 0.1 to 0.2 eV per atom above measured ones, but those of Pt's alloys with Cr or Fe (CrPt₃, FePt, FePt₃ and Fe₃Pt) lay about as far below. r²SCAN puts grey tin, the reference for Sn, about 0.1 eV per atom too far below white tin, the metal (against the real difference in Mehl et al., arXiv:2010.07168). So a metal's formation energy can be about 0.1 eV too high for each Sn atom, as our fit to measured intermetallics also finds, with a wide scatter. That changes its energy above the hull only where elemental Sn is a competing phase.", "r²SCAN can give a metal moments that are too large, or that the real one lacks, and can choose the wrong order."], "caution": "Some of these results are doubtful; see the notes after them.", "structure": {"cell": {"a": 6.127, "b": 7.546, "c": 8.488, "alpha": 111.29, "beta": 105.24, "gamma": 102.8}, "sites": [["Y", "2i", 0.0413, 0.3821, 0.2288], ["Y", "2i", 0.1916, 0.847, 0.2331], ["Y", "2i", 0.3187, 0.3231, 0.6372], ["Y", "2i", 0.3685, 0.1532, 0.9967], ["Fe", "2i", 0.3008, 0.5014, 1], ["Sn", "2i", 0.3048, 0.7947, 0.6002]], "relaxed_in": "r²SCAN", "before_relaxation": {"source": "a calculated one from the Alexandria database", "space_group": "C2/c", "cell": {"a": 8.726, "b": 13.203, "c": 6.022, "beta": 109.94}, "sites": [["Y", "8f", 0.1075, 0.1631, 0.052], ["Y", "8f", 0.2185, 0.4274, 0.3708], ["Fe", "4e", 0, 0.9999, 0.25], ["Sn", "4e", 0, 0.6286, 0.25]]}}, "values": {"formation_energy_eV_per_atom": -0.284, "energy_above_hull_meV_per_atom": 105, "cohesive_energy_eV_per_atom": 4.35, "band_gap_eV": 0.0, "states_at_fermi_level_per_eV_per_atom": 0.48, "unenhanced_sommerfeld_coefficient_mJ_per_K2_per_mol_of_atoms": 1.13, "density_g_per_cm3": 5.33, "volume_Å3_per_atom": 27.51, "magnetic_order": "ferromagnetic", "kind_of_order_is_decided_in_this_method": false, "net_moment_μB_per_formula_unit": 0.92, "formation_energy_with_spin_orbit_eV_per_atom": -0.285, "band_gap_with_spin_orbit_eV": 0.0, "states_at_fermi_level_with_spin_orbit_per_eV_per_atom": 0.48, "dimensions_of_bonding": 3, "is_polar": false, "nearest_neighbours_Å": {"Fe–Fe": 2.45, "Y–Fe": 2.74, "Y–Sn": 3.17}, "neighbours": {"Y1": "2 Fe at 2.97 and 3.06 Å, 2 Sn at 3.19 and 3.20 Å and 8 Y at 3.38 to 3.74 Å", "Y2": "2 Fe at 2.98 and 3.08 Å, 2 Sn at 3.17 and 3.20 Å and 8 Y at 3.38 to 3.73 Å", "Y3": "2 Fe at 2.92 and 2.93 Å (49° apart), 4 Sn at 3.50 to 3.86 Å and 8 Y at 3.57 to 3.70 Å", "Y4": "2 Fe at 2.74 and 2.91 Å, 9 Y at 3.10 to 3.74 Å and 2 Sn at 3.31 and 3.32 Å", "Fe": "1 Fe at 2.45 Å and 8 Y at 2.74 to 3.08 Å", "Sn": "10 Y at 3.17 to 3.86 Å [2 more Y at 4.54 to 4.66 Å]"}, "lowest_mixture_of_other_formulas": [{"formula": "Y5Sn3", "space_group": "P6_3/mcm", "share_of_atoms": 0.444, "formation_energy_eV_per_atom": -0.866, "structure_is_from": "the Materials Project"}, {"formula": "Y", "share_of_atoms": 0.345}, {"formula": "Y6Fe23", "space_group": "Fm-3m", "share_of_atoms": 0.21, "formation_energy_eV_per_atom": -0.017, "structure_is_from": "the Materials Project"}], "energy_above_that_mixture_meV_per_atom": 105}, "notes_on_the_results": {"notes": ["The crystal's relaxation began in space group C2/c with 12 atoms in the primitive cell, and didn't keep that symmetry.", "The magnetic order is undecided, since an order that lay near or below parallel spins in rougher runs has no final run on this structure."]}, "run_times": {"relaxation_and_ground_state": ["The learned potential PET-OMat, first guess at the structure, which DFT may not use (12 atoms): 12 s on 4 vCPUs (AMD EPYC).", "r²SCAN single point (12 atoms, 30 k-points, spin-polarised): 33 s on 4 vCPUs (Intel Xeon).", "r²SCAN single point, 22 runs: from 10 s (12 atoms, 175 k-points, light settings) to 4.3 min (24 atoms, 144 k-points, spin-polarised) on 16 vCPUs, summing to 33 min.", "r²SCAN relaxation, 6 runs (spin-polarised): from 48 s (12 atoms, 135 k-points, 8 steps) to 7.8 min (24 atoms, 64 k-points, 8 steps) on 16 vCPUs, summing to 27 min.", "r²SCAN single point with band energies (12 atoms, 288 k-points, bands at 386 k-points, spin-polarised): 2.9 min on 16 vCPUs (Intel Xeon).", "r²SCAN single point with density of states (12 atoms, 80 k-points, 640-point k-mesh for the density of states, spin-polarised): 69 s on 16 vCPUs (Intel Xeon).", "r²SCAN+SOC single point with density of states (12 atoms, 80 k-points, 640-point k-mesh for the density of states): 4.5 min on 16 vCPUs (Intel Xeon).", "Together these used 18 vCPU-hours."]}}